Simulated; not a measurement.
{"material": "amorphous SiO₂/largely crystalline HfO₂ with an oxide layer of 50% Ac and 50% Sn", "family": "dipole layers between amorphous silica and largely crystalline hafnia", "design": {"dopant": "Ac", "codopant": "Sn", "share": 50}, "added_cations_1e14_per_cm2": {"Ac": 3.63, "Sn": 3.63}, "method": "Learned potentials made this structure. NEP89 quenched the two films, and PET-MAD relaxed them, and then, with every mass set to 25 u, melted the middle of the stack at 5000 K, held it at 3200 K for 4.5 ps, cooled it to 1400 K in 9 ps and then to 100 K, and relaxed it. r²SCAN at 500 eV (PAW, Γ point, dipole correction) then relaxed it for up to 12 steps, towards 0.12 eV/Å. Atoms tagged 0 stayed where the potentials put them, and those tagged 2 moved as one body. The undoped stacks' and crystalline oxides' values were calculated beforehand in the DFT code, with the same PAW files. A threshold shift is the vacuum step of a blank, which is the same stack with a layer of HfO₂, less this stack's.", "check_against_measurements": "This method missed its check: for six elements, differences between mean shifts were 0.32 V off, where 0.25 was allowed and predicting no change gives 0.44. That supports a large change's direction, and not its size. The other quantities are unchecked. No measured shift was compared for Ac. No measured shift was compared for Sn.", "limits": "There is no silicon channel, gate metal or fixed charge, and the layer was put at the interface by hand. The potentials have no explicit long-range electrostatics. PET-MAD's energies favour large dipoles more than r²SCAN's do, so it probably exaggerates differences between layers. The slab's free faces can set its gap. The melt's height is fixed by an assumed volume for each oxide, which the added thickness mostly repeats.", "note": "This is one small glass. Its step scatters from glass to glass by 0.6 to 1.2 V, depending on the layer, so only the mean of many is a prediction. A state's shares are as the DFT code divides it among the atoms, and another division would give other shares.", "zero_of_the_shifts": "The blank only adds HfO₂ to HfO₂, which should shift nothing, yet its vacuum step lies 0.26 ± 0.05 V from that of the stack with no layer, for an unknown cause. So the zero of these shifts is unsure by about that much, and those from the blank were mostly more negative than the measured ones.", "threshold_shift_of_all_cells_V": {"mean": -0.503, "standard_error": 0.077, "cells": 111, "mean_from_the_stack_with_no_layer": -0.244}, "left_out_of_the_mean_because": "the gap was under 0.2 eV", "r2SCAN": {"vacuum_step_hafnia_less_silica_eV": -1.256, "slab_gap_eV": 0.07, "highest_filled_state_shares": {"O": 0.95, "Si": 0.0, "Hf": 0.05, "Sn": 0.0, "Ac": 0.0}, "lowest_empty_state_shares": {"O": 0.58, "Si": 0.02, "Hf": 0.0, "Sn": 0.39, "Ac": 0.01}, "threshold_shift_V": -0.083, "largest_force_left_eV_per_angstrom": 0.186, "dopants": {"Ac": {"effective_coordination_number": 5.94, "oxygen_bond_angstrom": 2.552, "share_of_its_oxygens_on_Si": 0.45, "share_of_its_oxygens_on_Hf": 0.45}, "Sn": {"effective_coordination_number": 4.34, "oxygen_bond_angstrom": 2.011, "share_of_its_oxygens_on_Si": 0.38, "share_of_its_oxygens_on_Hf": 0.44}}, "Si_O_Si_bridges": 41, "oxygens_on_one_Si": 14, "O_O_bonds": 0}, "structure_from_the_learned_potentials": {"cell_angstrom": [10.5, 10.5, 30.0], "elements": "O Si O O O O Si O O O Si O O O Si O O Si O Si O Si O O O Si O Si Si O Si Si O O O O Si O O O O O Si O O O O O Si Si Si Si O O O O O O O O Si O O Si Si Si O O Si O Si O Hf O O O Hf Hf Hf O O O Hf Hf O O O Hf Hf O O Hf O O O O Hf O O Hf Hf Hf O O O O O O Hf O Hf O O O O O Hf O Hf Hf O Hf O Hf O O O O O O Hf O Hf O O O O O Hf Hf O O O O O Sn Ac O Ac Sn Ac O O O O O O O Ac O Sn O Sn O O O", "tags": "1010111101100101101110101000101111011100001000010010101001000001011011002222222111221221121211111221122211222111212121212121212122112212121112111111111111111111111111", "positions_angstrom": [[5.924, 7.154, 12.364], [9.276, 6.598, 8.978], [1.251, 10.206, 10.387], [2.996, 5.014, 5.261], [8.168, 2.896, 10.76], [5.99, 5.877, 14.651], [0.937, 2.374, 12.845], [5.739, 8.5, 14.811], [1.563, 6.036, 6.992], [8.803, 6.302, 10.455], [0.008, 10.325, 11.47], [9.256, 2.443, 7.546], [2.486, 1.594, 8.986], [3.428, 0.897, 11.237], [8.118, 1.306, 7.435], [9.247, 0.458, 10.618], [7.434, 2.509, 13.203], [5.619, 5.34, 8.532], [2.575, 2.659, 12.978], [2.671, 0.303, 9.944], [0.122, 2.02, 16.65], [3.418, 9.474, 7.516], [5.045, 2.666, 12.126], [8.483, 7.932, 8.46], [4.123, 5.339, 12.437], [4.455, 5.193, 5.964], [5.246, 6.572, 5.602], [1.819, 4.564, 6.329], [6.191, 1.604, 12.68], [4.248, 5.209, 7.622], [0.998, 3.105, 15.762], [1.332, 3.907, 10.323], [1.272, 5.42, 10.917], [0.454, 3.048, 14.231], [0.328, 7.123, 8.925], [2.441, 2.327, 15.867], [6.429, 7.291, 13.928], [2.941, 3.494, 10.518], [0.644, 3.569, 8.833], [4.739, 2.2, 7.679], [10.146, 8.079, 6.551], [4.772, 8.794, 6.94], [5.564, 5.66, 11.724], [6.522, 4.073, 8.013], [7.016, 1.912, 6.401], [3.622, 9.763, 9.118], [6.17, 6.789, 8.06], [5.673, 0.751, 13.918], [5.922, 2.996, 6.922], [5.887, 7.631, 6.687], [7.894, 1.329, 10.394], [8.675, 8.676, 7.035], [9.235, 4.418, 12.803], [8.685, 10.321, 7.083], [0.452, 0.847, 12.695], [0.257, 4.085, 6.226], [2.465, 3.141, 6.85], [6.801, 4.75, 12.079], [2.119, 8.528, 7.369], [7.323, 1.287, 8.85], [10.026, 3.853, 7.679], [3.101, 0.407, 6.782], [5.366, 3.873, 5.662], [4.777, 8.876, 16.1], [0.922, 7.451, 7.431], [8.004, 3.669, 12.202], [5.326, 5.531, 10.109], [9.201, 5.213, 8.08], [3.527, 2.469, 11.651], [5.766, 8.737, 17.397], [3.167, 1.871, 7.53], [7.318, 8.254, 6.197], [9.634, 2.346, 23.209], [8.279, 9.35, 24.669], [3.028, 5.846, 24.679], [8.278, 5.845, 24.671], [9.646, 5.845, 23.202], [6.977, 4.093, 24.308], [9.646, 9.347, 23.2], [8.985, 5.861, 20.835], [1.919, 6.713, 13.615], [5.195, 5.402, 17.197], [1.732, 7.596, 24.309], [6.983, 7.596, 24.3], [1.526, 5.586, 20.308], [8.22, 0.61, 22.719], [5.829, 2.348, 24.737], [1.708, 0.501, 16.625], [8.166, 7.761, 20.499], [2.97, 4.088, 22.728], [9.235, 0.636, 18.872], [1.724, 0.598, 24.316], [3.88, 3.959, 19.065], [4.167, 9.299, 21.092], [6.407, 4.417, 19.758], [6.431, 2.133, 17.712], [5.298, 9.108, 19.409], [0.576, 2.346, 24.739], [5.499, 4.094, 22.924], [8.632, 2.058, 17.369], [2.644, 3.973, 20.674], [4.394, 5.846, 23.207], [0.25, 4.093, 22.926], [5.838, 5.851, 24.729], [3.889, 7.562, 19.088], [7.007, 9.624, 20.311], [2.983, 7.598, 22.725], [5.498, 0.6, 22.924], [4.382, 2.347, 23.216], [1.634, 9.41, 20.739], [2.856, 0.581, 20.507], [4.037, 5.809, 21.06], [5.84, 9.345, 24.73], [3.504, 7.837, 16.012], [5.509, 7.598, 22.913], [9.421, 2.365, 21.168], [6.977, 0.599, 24.308], [4.572, 0.585, 19.229], [4.394, 9.348, 23.208], [0.274, 9.469, 19.103], [3.02, 2.349, 24.697], [2.472, 7.458, 20.506], [8.221, 4.087, 22.72], [5.361, 2.514, 19.404], [0.587, 5.85, 24.733], [1.176, 7.701, 18.905], [3.028, 9.349, 24.681], [4.206, 2.35, 21.137], [0.25, 0.6, 22.925], [2.969, 0.61, 22.73], [5.035, 5.795, 19.168], [6.387, 7.229, 19.785], [1.725, 4.093, 24.315], [8.27, 2.348, 24.688], [8.004, 7.547, 14.058], [0.261, 7.597, 22.916], [9.024, 3.636, 18.728], [8.234, 7.598, 22.715], [8.346, 0.661, 20.64], [8.231, 3.925, 20.519], [9.485, 9.373, 21.043], [0.586, 9.343, 24.732], [5.469, 3.286, 15.431], [9.096, 8.099, 18.773], [0.062, 7.278, 15.882], [2.721, 6.81, 11.583], [10.336, 5.817, 17.976], [10.247, 8.906, 12.103], [8.429, 8.612, 16.344], [5.895, 1.349, 15.817], [3.693, 4.708, 14.91], [7.73, 0.559, 16.171], [1.732, 2.248, 20.466], [6.717, 0.763, 11.383], [6.979, 2.115, 20.507], [0.544, 2.968, 11.389], [1.991, 0.197, 18.585], [1.832, 9.922, 14.984], [9.769, 6.635, 12.515], [0.132, 9.784, 17.066], [6.861, 4.848, 16.21], [8.27, 3.497, 16.064], [1.693, 8.007, 15.12], [1.236, 4.597, 16.289], [4.357, 10.481, 16.18], [8.093, 6.223, 16.96]]}, "structure_after_r2SCAN": {"cell_angstrom": [10.5, 10.5, 30.0], "elements": "O Si O O O O Si O O O Si O O O Si O O Si O Si O Si O O O Si O Si Si O Si Si O O O O Si O O O O O Si O O O O O Si Si Si Si O O O O O O O O Si O O Si Si Si O O Si O Si O Hf O O O Hf Hf Hf O O O Hf Hf O O O Hf Hf O O Hf O O O O Hf O O Hf Hf Hf O O O O O O Hf O Hf O O O O O Hf O Hf Hf O Hf O Hf O O O O O O Hf O Hf O O O O O Hf Hf O O O O O Sn Ac O Ac Sn Ac O O O O O O O Ac O Sn O Sn O O O", "tags": "1010111101100101101110101000101111011100001000010010101001000001011011002222222111221221121211111221122211222111212121212121212122112212121112111111111111111111111111", "positions_angstrom": [[5.63, 7.014, 12.294], [9.276, 6.598, 8.978], [1.125, 10.126, 10.109], [2.996, 5.014, 5.261], [8.137, 2.703, 10.867], [5.594, 5.614, 14.554], [0.751, 2.11, 12.784], [4.872, 8.178, 14.612], [1.563, 6.036, 6.992], [8.726, 6.272, 10.426], [-0.023, 10.066, 11.275], [9.256, 2.443, 7.546], [2.486, 1.594, 8.986], [3.18, 0.778, 11.274], [8.118, 1.306, 7.435], [9.087, 0.154, 10.617], [7.182, 2.364, 13.219], [5.619, 5.34, 8.532], [2.356, 2.511, 13.012], [2.582, 0.255, 9.877], [-0.179, 1.494, 16.552], [3.418, 9.474, 7.516], [4.865, 2.531, 12.09], [8.483, 7.932, 8.46], [3.852, 5.233, 12.332], [4.455, 5.193, 5.964], [5.246, 6.572, 5.602], [1.819, 4.564, 6.329], [5.986, 1.436, 12.627], [4.248, 5.209, 7.622], [0.625, 2.654, 15.704], [1.198, 3.784, 10.349], [1.036, 5.329, 10.929], [0.112, 2.594, 14.168], [0.328, 7.123, 8.925], [2.142, 2.013, 15.829], [5.881, 7.106, 13.922], [2.779, 3.422, 10.611], [0.644, 3.569, 8.833], [4.739, 2.2, 7.679], [10.146, 8.079, 6.551], [4.772, 8.794, 6.94], [5.364, 5.521, 11.671], [6.522, 4.073, 8.013], [7.016, 1.912, 6.401], [3.622, 9.763, 9.118], [6.17, 6.789, 8.06], [5.391, 0.486, 13.763], [5.922, 2.996, 6.922], [5.887, 7.631, 6.687], [7.817, 1.17, 10.407], [8.675, 8.676, 7.035], [9.01, 4.316, 12.9], [8.685, 10.321, 7.083], [0.397, 0.578, 12.494], [0.257, 4.085, 6.226], [2.465, 3.141, 6.85], [6.617, 4.618, 12.039], [2.119, 8.528, 7.369], [7.323, 1.287, 8.85], [10.026, 3.853, 7.679], [3.101, 0.407, 6.782], [5.366, 3.873, 5.662], [4.202, 8.58, 16.045], [0.922, 7.451, 7.431], [7.821, 3.518, 12.253], [5.191, 5.461, 10.072], [9.201, 5.213, 8.08], [3.333, 2.336, 11.702], [5.317, 8.374, 17.215], [3.167, 1.871, 7.53], [7.318, 8.254, 6.197], [9.238, 1.705, 23.052], [7.883, 8.709, 24.513], [2.632, 5.205, 24.523], [7.882, 5.204, 24.514], [9.25, 5.204, 23.046], [6.581, 3.452, 24.152], [9.25, 8.706, 23.044], [8.591, 5.23, 20.644], [1.604, 6.558, 13.741], [4.815, 4.935, 17.062], [1.336, 6.954, 24.153], [6.588, 6.955, 24.144], [1.144, 4.981, 20.182], [7.824, -0.031, 22.562], [5.433, 1.707, 24.581], [1.609, 0.134, 16.503], [7.8, 7.152, 20.376], [2.574, 3.447, 22.572], [8.824, -0.066, 18.589], [1.328, -0.043, 24.16], [3.512, 3.348, 18.891], [3.784, 8.664, 20.939], [6.029, 3.79, 19.644], [6.065, 1.638, 17.566], [4.922, 8.493, 19.293], [0.18, 1.705, 24.582], [5.103, 3.452, 22.768], [8.304, 1.559, 17.223], [2.263, 3.36, 20.518], [3.998, 5.205, 23.05], [-0.146, 3.452, 22.769], [5.442, 5.21, 24.572], [3.545, 6.936, 18.954], [6.656, 8.995, 20.153], [2.587, 6.957, 22.568], [5.102, -0.041, 22.768], [3.986, 1.706, 23.059], [1.277, 8.791, 20.58], [2.49, 0.001, 20.378], [3.66, 5.184, 20.906], [5.444, 8.704, 24.574], [2.86, 7.669, 16.213], [5.113, 6.957, 22.756], [9.051, 1.711, 20.997], [6.581, -0.042, 24.151], [4.202, -0.029, 19.098], [3.998, 8.707, 23.052], [0.009, 8.847, 18.962], [2.624, 1.708, 24.541], [2.128, 6.831, 20.369], [7.825, 3.446, 22.564], [4.99, 1.894, 19.276], [0.191, 5.208, 24.576], [0.87, 7.089, 18.724], [2.632, 8.708, 24.524], [3.817, 1.734, 20.978], [-0.146, -0.041, 22.769], [2.573, -0.031, 22.573], [4.686, 5.18, 19.071], [6.052, 6.627, 19.573], [1.33, 3.452, 24.159], [7.875, 1.707, 24.532], [7.397, 7.554, 14.142], [-0.135, 6.956, 22.759], [8.672, 3.031, 18.631], [7.838, 6.957, 22.559], [8.019, 0.023, 20.453], [7.834, 3.28, 20.414], [9.135, 8.763, 20.883], [0.19, 8.702, 24.575], [5.151, 2.934, 15.297], [8.804, 7.476, 18.676], [-0.559, 6.83, 15.388], [2.294, 6.431, 11.924], [9.849, 5.227, 17.967], [10.469, 8.562, 11.848], [7.991, 8.26, 16.436], [5.542, 0.989, 15.682], [3.267, 4.405, 15.203], [7.367, 0.159, 15.96], [1.342, 1.652, 20.342], [6.577, 0.639, 11.331], [6.624, 1.46, 20.328], [0.371, 2.856, 11.388], [1.605, -0.301, 18.474], [1.505, 9.698, 14.772], [9.199, 6.628, 12.685], [0.08, 9.062, 16.831], [6.506, 4.43, 16.015], [7.952, 3.08, 16.002], [1.055, 7.891, 15.325], [0.813, 4.15, 16.246], [3.876, 10.223, 16.114], [7.657, 5.791, 16.832]]}, "run_times": ["melt and quench of 2 cells with the learned potential PET-MAD, 64 runs (166 atoms): 2,729 to 7,114 s each on 4 vCPUs (AMD EPYC, Intel Xeon).", "r²SCAN relaxation, 127 runs (166 atoms): 375 to 3,554 s each on 16 vCPUs (AMD EPYC, Intel Xeon).", "HSE06 single point, 3 runs (166 atoms): 745 to 1,917 s each on 16 vCPUs (AMD EPYC, Intel Xeon)."]}